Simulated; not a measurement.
{"formula": "FePt2", "space_group": "I4_1/amd", "property": "magnetic ground state among collinear orders", "method": {"name": "r²SCAN", "program": "dft", "known_error": "On metals of V to Ni other than oxides and halides in our tests, it told rightly whether a magnet has a net moment or is an antiferromagnet in 82 of 96, made strong magnets' net moments 14% too large on average, and gave moments to 13 of 22 that have no magnetic order. Its competing phases and elements may have used any of our builds. Put on one zero, their energies agreed within 0.13 meV per atom in nine of ten, but about one magnetic run in fifty ended in another state."}, "notes": ["The moments are spins alone, and a site's is that within a sphere whose radius is about 0.4 of its atom's shortest bond.", "A label such as Pt1 counts that element's sites, in the structure's order.", "The values with spin–orbit coupling rest on a further run, with no atom moved and the spins started along c. All the others leave it out.", "Moments that are too large can reverse the polarisation's sign, as they do in iron.", "r²SCAN puts the magnetic metals Cr, Fe and Co too low in energy beside many of their compounds, so one that has been made can seem unstable, most of all where that element is among its competing phases.", "In our tests r²SCAN made most magnetic metals' net moments too large, a few by over half. A weak moment can be several times too large, and even a large one may not be real."], "caution": "Some of these results are doubtful; see the notes after them.", "values": {"magnetic_order": "ferromagnetic", "kind_of_order_is_decided_in_this_method": true, "net_moment_μB_per_formula_unit": 4.02, "magnetisation_T": 1.08, "site_moments_μB": {"Fe": 3.41, "Pt1": 0.36, "Pt2": 0.39}, "spin_polarisation_at_fermi_level_percent": -32, "with_spin_orbit": {"sizes_of_spin_moments_μB": {"Fe": 3.4, "Pt": 0.37}, "net_spin_moment_μB_per_formula_unit": 4.01}, "without_it_on_the_same_k_points": {"sizes_of_spin_moments_μB": {"Fe": 3.41, "Pt": 0.38}, "net_spin_moment_μB_per_formula_unit": 4.05}, "list_of_orders": [{"order": "parallel spins", "energy_meV_per_magnetic_atom": 0}, {"order": "spins opposed in none of the Fe–Fe pairs at 2.71 Å and all at 3.92 Å", "energy_meV_per_magnetic_atom": 12.4}, {"order": "spins opposed in 3/4 of the Fe–Fe pairs at 2.71 Å and all at 3.92 Å", "energy_meV_per_magnetic_atom": 57}, {"order": "spins opposed in 1/4 of the Fe–Fe pairs at 2.71 Å and none at 3.92 Å", "energy_meV_per_magnetic_atom": 58}, {"order": "spins opposed in all of the Fe–Fe pairs at 2.71 Å and all at 3.92 Å", "energy_meV_per_magnetic_atom": 148}]}, "structure": {"origin_choice": 2, "cell": {"a": 3.859, "c": 23.273}, "sites": [["Fe", "8e", 0, 0.25, 0.2908], ["Pt", "8e", 0, 0.25, 0.1238], ["Pt", "8e", 0, 0.25, 0.7903]], "relaxed_in": "r²SCAN", "starting_structure": "a calculated one from the Alexandria database"}, "ground_state": {"method": "r²SCAN", "program": "dft", "energy_above_hull_meV_per_atom": 4}, "notes_on_the_results": {"notes": ["By their coarse meshes of k-points, the list's energies can be several meV off.", "The polarisation is averaged over about 0.1 eV, and is negative since it favours the minority spin.", "This is the lowest state found from 13 collinear starts. The list's distances and energies, per Fe, are from rougher runs with fewer k-points, on the structure relaxed from parallel spins. With the two compared states relaxed and with the full k-points, the best other state lies 12.0 meV per Fe higher. The list leaves out further states, from +65 up."]}}